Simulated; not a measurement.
{"title": "On LiF(100), Hhfac hands one hfac to one Li atom, and leaves with one of the surface's halogen atoms", "sort": "barrier of a ligand exchange", "process": "A model of a step in thermal atomic layer etching. Materials and reagents are varied systematically, so this pair needn't be a known or workable etch.", "equation": "F* + Hhfac → hfac* + HF", "notation": "A star marks what is bound to the surface. Each gas is the one written molecule, though some would condense or form dimers, as those of Al and Ga do strongly. hfac is hexafluoroacetylacetonate.", "surface": "LiF(100). The reacting atom is one of the top Li atoms, chosen for its low coordination. It starts with 5 F as neighbours, of which no F is terminal. Only paths that hand the ligand to that atom were searched.", "series": [{"series": "On fluorides and fluorinated surfaces, Hhfac hands one hfac to a metal atom, and leaves with one of the surface's halogen atoms", "what_changes": "the surface", "here": "LiF(100)"}, {"series": "On LiF(100), HL hands one L to one Li atom, and leaves with one of the surface's halogen atoms", "what_changes": "the ligand L", "here": "hfac"}], "method": {"slab": "The slab was cut from the crystal, at r²SCAN+rVV10's lattice, as a stoichiometric and nonpolar one whose ending the learned potential PET-MAD chose. Both its sides were relaxed in r²SCAN+rVV10 before its lowest atoms were held. For this record DFT relaxed all but the 60 held atoms of the slab's 150 (Li₇₅F₇₅), in a periodic cell of 11.58 by 11.58 Å at 118° (1.18 nm²) that is 27.5 Å high.", "dft": "Plane-wave PAW DFT, with a cutoff of 570 eV (around which the plane waves fade out), the Γ point alone, Gaussian smearing of 0.02 eV and a dipole correction. Each gas is one molecule in a box, at the same cutoff. Structures were converged on r²SCAN+rVV10's own forces, to 0.03 eV/Å unless a doubt says otherwise, by our optimiser, in which a learned potential only chooses the next point. Each energy is then a single point with a search for lower electronic states, magnetic ones included. The values in HSE06-D3(BJ), rev-vdW-DF2, RPBE and ωB97M-V are such single points on r²SCAN+rVV10's structures, and not those methods' own minima or saddles. RPBE has no dispersion term, so can put a state that dispersion binds, as it does a large adsorbed molecule, far too high.", "search": "Paths were searched with the potential PET-MAD (PET-MAD-S 1.6, learned from r²SCAN without spin), with D3(BJ) added. From 32 choices of reacting atoms it relaxed 203 poses with the bonds half made, tried to climb from 44 of them to saddles, and drove the bonds from 20 other starts, and found 13 paths, repeats included. The choices were of these sorts: H goes to a bridging F of the same Li atom; H goes to a bridging F that isn't bonded to that Li atom. 6 of the lowest paths were then tried in DFT. The record gives one that runs downhill from the gas if there is one, and otherwise the lowest, preferring those without side reactions. A lower path, or another reaction altogether, may exist. Any barrier between the gas and the path's start wasn't searched for in DFT. Where a path's products lie above its saddle, it was ranked mostly by their energy in the potential. The potential also searched for deeper bound states, from about 30 starts in which the ligand had already passed. In r²SCAN+rVV10, none had a rise to the products over 0.1 eV above the path's largest.", "zero_point_terms": "They are harmonic, from the vibrations of 17 atoms at and around the reacting bonds, with all the others held. None is given for a value whose free molecule isn't wholly among those atoms.", "warnings": "The optimiser's points go through the program's interface for dynamics, which can warn of a trajectory's energy whenever the search jumps to an unrelated structure. A real change of electronic state at a given structure shows against its single point, and is then listed as a doubt."}, "known_errors": ["This sort missed our check against the temperatures at which chlorosilanes begin to exchange Cl for F on fluoride powders, which tests only an order. Over 14 cases, the path's highest point over the free reagent in r²SCAN+rVV10 put 16 of 22 like pairs (73%) in the measured order, where the mark was 75% and chance gives 50%. No other reagent or sort of surface was tested. Si(CH₃)₄, which doesn't react, lay above SiCl₄ on 5 of the 5 fluorides that have both values, where the mark was 5 of 6. No single step's measured barrier was found.", "A search with twice the effort and another seed led DFT to a highest saddle or a product over 0.1 eV lower in 8 of 28 repeated cases (by up to 1.19 eV), and to another sort of outcome in 3. On bare oxides alone, it found a lower one in 4 of 7. A finer k-mesh changed 14 cases' energies by 0.003 eV on average (0.4% of their mean size), and by at most 0.01.", "Molecules and crystals passed our check of the changes between like cases, against measured or tabulated enthalpies, which include the vibrations that these energies lack. r²SCAN+rVV10's mean errors, with their shares of the enthalpies' mean size, were 0.17 eV (5%) for 19 sublimations of halides, 0.10 eV (9%) for 13 gaseous dimers and adducts, 0.31 eV (33%) for 9 gas reactions that each exchange two to four F for Cl (half of it from InF₃ alone) and 0.33 eV (35%) for 4 reactions that form gaseous acetylacetonates. In the first two groups its values mostly lie above the enthalpies. On r²SCAN+rVV10's structures the four shares were 4, 8, 50 and 52% in HSE06-D3(BJ); 11, 10, 39 and 46% in rev-vdW-DF2; 43, 42, 41 and 53% in RPBE; 4, 5, 35 and 24% in ωB97M-V.", "Energies are electronic ones, extrapolated to no smearing, with no zero-point, thermal or entropy terms and no spin–orbit coupling. They hold for this slab and coverage, and the slab's size wasn't varied for this case."], "doubts": ["Some of these results are doubtful; see the notes after them."], "reacting_bonds": {"site_and_mechanism": "H goes to a bridging F that isn't bonded to that Li atom", "bonds_to_form": ["O152–Li52", "H151–F127"], "bonds_to_break": ["H151–O164"]}, "outcome": "No saddle was found on this path. The atoms were dragged into the product's bonding, and fell out of it when they were let go. So as far as it was followed, the step needs only the rise to the products apart. The rest of the way to the gas wasn't calculated.", "values": [{"quantity": "rise with no saddle", "definition": "The energy of the products apart less that of the adsorbed complex. r²SCAN+rVV10 found no saddle on the way. The other methods didn't test for one.", "eV": {"r²SCAN+rVV10": 1.93, "HSE06-D3(BJ)": 1.75, "rev-vdW-DF2": 1.69, "RPBE": 1.06, "ωB97M-V": 1.86}, "agreement": "The slab's 4 methods with dispersion span 0.24 eV, or 12% of r²SCAN+rVV10's value.", "zero_point_term_to_add_eV": {"r²SCAN+rVV10": -0.09}}, {"quantity": "largest rise", "definition": "Each method's own largest rise from one state to a later one, between the reactants and the products, among the states that it calculated. In r²SCAN+rVV10 it's from the adsorbed complex to the products apart.", "eV": {"r²SCAN+rVV10": 1.93, "HSE06-D3(BJ)": 1.75, "rev-vdW-DF2": 1.69, "RPBE": 1.64, "ωB97M-V": 1.86}, "agreement": "The slab's 4 methods with dispersion span 0.24 eV, or 12% of r²SCAN+rVV10's value.", "zero_point_term_to_add_eV": {"r²SCAN+rVV10": -0.09}}, {"quantity": "adsorption energy", "definition": "The energy of the adsorbed complex less that of the reactants apart. It's negative where the gas binds, before it reacts. Only places near the reacting sites were searched.", "eV": {"r²SCAN+rVV10": -0.82, "HSE06-D3(BJ)": -0.77, "rev-vdW-DF2": -0.52, "RPBE": 0.58, "ωB97M-V": -0.75}, "agreement": "The slab's 4 methods with dispersion agree on the sign, and span 0.30 eV, or 37% of r²SCAN+rVV10's value. RPBE, without dispersion, has the opposite sign to r²SCAN+rVV10."}, {"quantity": "reaction energy", "definition": "The energy of the products apart less that of the reactants apart. It's negative where the step releases energy. The surface after was relaxed from this path's end, and may not be in its lowest form.", "eV": {"r²SCAN+rVV10": 1.11, "HSE06-D3(BJ)": 0.98, "rev-vdW-DF2": 1.17, "RPBE": 1.64, "ωB97M-V": 1.11}, "agreement": "The slab's 4 methods with dispersion agree on the sign, and span 0.19 eV, or 17% of r²SCAN+rVV10's value. RPBE, without dispersion, has the same sign as r²SCAN+rVV10."}, {"quantity": "reaction energy once the surface has settled", "definition": "The same equation's energy, with the surface after in the lowest form that a separate search found for the ligand on that atom. It was relaxed by DFT, at a cutoff of 570 eV throughout, and no path to it was calculated. This record's doubts don't cover that form.", "eV": {"r²SCAN+rVV10": 0.64, "rev-vdW-DF2": 0.7, "RPBE": 1.11, "HSE06-D3(BJ)": 0.49, "ωB97M-V": 0.61}, "agreement": "The slab's 4 methods with dispersion agree on the sign, and span 0.21 eV, or 33% of r²SCAN+rVV10's value. RPBE, without dispersion, has the same sign as r²SCAN+rVV10."}], "notes": ["DFT also converged a saddle of a proposed path, at +0.80 eV from the reactants apart, which isn't on the path that is given."], "states": {"about": "All of these are r²SCAN+rVV10's, unless a key names another method. An atom's number is its place in the cell, and a bonded neighbour is any atom within about 1.3 times the sum of the covalent radii, which at a saddle can be a mere contact. Energies count from the surface before the step, with any arriving gas far away. Stiff vibrations are the harmonic ones above 1300 cm⁻¹, of the atoms around the reacting bonds alone. A slab's gap and edges are those of the whole thin slab at its k-points, surface states and underside included, so they aren't the material's own. Where a molecule has no bound empty level, its LUMO is a state of its box. The dipole is the whole cell's, and is positive where its positive end is on top.", "in_order": [{"state": "the surface before the step", "is": "a minimum", "bonded_neighbours_Å": {"Li52": "F110 1.95, F129 1.99, F124 1.99, F122 1.99, F123 1.99", "F127": "Li58 1.98, Li49 1.99, Li61 1.99, Li47 1.99, Li59 2.00"}, "bader_charges_e": {"Li52": 0.92, "F127": -0.91}, "gap_eV": {"r²SCAN+rVV10": 7.77, "HSE06-D3(BJ)": 8.75}, "band_edges_from_the_vacuum_eV": {"r²SCAN+rVV10": {"highest_filled": -8.18, "lowest_empty": -0.41}, "HSE06-D3(BJ)": {"highest_filled": -9.27, "lowest_empty": -0.53}}, "dipole_e_Å": -0.02}, {"state": "the arriving gas", "is": "a molecule of C₅H₂O₂F₆", "lengths_Å": {"H151–O164": 1.01}, "stiff_vibrations_per_cm": [1388, 1543, 1665, 2895], "bonded_neighbours_Å": {"H151": "O164 1.01", "O152": "C153 1.23", "O164": "H151 1.01, C159 1.31"}, "bader_charges_e": {"H151": 0.65, "O152": -1.15, "O164": -1.16}, "homo_lumo_gap_eV": {"r²SCAN+rVV10": 3.76, "HSE06-D3(BJ)": 4.67}}, {"state": "the adsorbed complex", "is": "a minimum off the path, the lowest that was found with the gas whole, which may lie at another site", "energy_eV": -0.82, "lengths_Å": {"H151–O164": 1.0, "F156–Li58": 2.34, "F163–Li65": 2.43}, "stiff_vibrations_per_cm": [1403, 1533, 1662, 3036], "bonded_neighbours_Å": {"Li58": "F112 1.97, F127 1.97, F129 1.99, F132 1.99, F122 2.03, F156 2.34", "Li65": "F116 1.97, F131 1.97, F130 1.99, F128 1.99, F135 2.02, F163 2.43", "H151": "O164 1.00", "F156": "C154 1.33, Li58 2.34", "F163": "C160 1.33, Li65 2.43", "O164": "H151 1.00, C159 1.31"}, "bader_charges_e": {"Li58": 0.92, "Li65": 0.92, "H151": 0.66, "F156": -0.68, "F163": -0.67, "O164": -1.17, "sum over the atoms from the gas": -0.05}, "gap_eV": {"r²SCAN+rVV10": 3.7, "HSE06-D3(BJ)": 4.64}, "dipole_e_Å": -0.03, "other_bonds_since_the_reactants": "Li58–F156, Li65–F163 and Li75–F155 formed"}, {"state": "the path's start", "is": "a minimum", "energy_eV": -0.68, "lengths_Å": {"O152–Li52": 4.07, "H151–F127": 2.4, "H151–O164": 1.02}, "other_bonds_since_the_reactants": "Li46–F162, Li47–O164, Li58–O152 and Li75–F157 formed"}, {"state": "the path's end", "is": "no minimum, but the point to which the atoms were dragged", "energy_eV": -0.05, "lengths_Å": {"O152–Li52": 2.3, "H151–F127": 1.06, "H151–O164": 1.33}, "other_bonds_since_the_reactants": "Li47–O164, Li58–O152 and Li66–F161 formed, and Li52–F110 and Li59–F127 parted"}, {"state": "the surface after the step", "is": "a minimum", "lengths_Å": {"O152–Li52": 1.98}, "stiff_vibrations_per_cm": [1543, 1679], "bonded_neighbours_Å": {"Li52": "F123 1.96, F124 2.02, F129 2.09, F122 2.12, F110 2.23, O152 1.98", "O152": "C153 1.23, Li52 1.98", "O164": "C159 1.26, Li58 1.97"}, "bader_charges_e": {"Li52": 0.92, "O152": -1.23, "O164": -1.27}, "gap_eV": {"r²SCAN+rVV10": 3.44, "HSE06-D3(BJ)": 4.29}, "band_edges_from_the_vacuum_eV": {"r²SCAN+rVV10": {"highest_filled": -6.55, "lowest_empty": -3.11}, "HSE06-D3(BJ)": {"highest_filled": -7.02, "lowest_empty": -2.74}}, "dipole_e_Å": -0.54, "other_bonds_since_the_reactants": "Li47–F162, Li58–O164 and Li74–F157 formed"}, {"state": "the leaving gas", "is": "a molecule of HF", "lengths_Å": {"H151–F127": 0.92}, "stiff_vibrations_per_cm": [4093], "bonded_neighbours_Å": {"F127": "H151 0.92", "H151": "F127 0.92"}, "bader_charges_e": {"F127": -0.72, "H151": 0.72}, "homo_lumo_gap_eV": {"r²SCAN+rVV10": 9.74, "HSE06-D3(BJ)": 10.74}}]}, "structures": {"about": "Positions in Å of the reacting groups and the atoms that hold them, with the vacuum along +z. The minima and saddles are r²SCAN+rVV10's. The slab is periodic in its plane, so two bonded atoms may be printed a cell apart.", "the path's start": "Li46 9.18 3.75 13.95; Li47 4.39 11.27 13.89; Li49 1.69 10.57 13.92; Li52 5.79 5.80 13.95; Li58 5.11 8.50 14.01; Li59 3.41 9.53 11.99; Li61 2.38 7.83 13.93; Li74 8.52 6.47 13.93; Li75 7.87 9.19 13.93; F110 5.79 5.80 11.99; F122 6.83 7.50 14.00; F123 4.77 4.09 13.99; F124 7.49 4.78 13.99; F127 3.40 9.55 14.01; F129 4.09 6.81 13.99; H151 4.17 10.20 16.19; O152 5.14 8.96 16.42; C153 6.13 9.54 16.87; C154 7.38 8.71 17.20; F155 7.86 9.03 18.41; F156 7.14 7.41 17.17; F157 8.35 8.99 16.30; C158 6.21 10.95 17.09; C159 5.12 11.70 16.76; C160 5.06 13.20 17.02; F161 6.21 13.79 16.69; F162 4.06 13.78 16.35; F163 4.85 13.41 18.33; O164 4.01 11.20 16.27; H165 7.10 11.41 17.49", "the surface after the step": "Li46 9.19 3.78 13.96; Li47 4.54 11.38 14.07; Li49 1.53 10.68 13.95; Li52 5.76 5.74 14.19; Li58 5.20 8.28 14.05; Li59 3.42 9.53 11.81; Li61 2.32 7.65 13.99; Li74 8.51 6.48 14.03; Li75 7.85 9.22 13.93; F110 5.79 5.79 11.97; F122 6.89 7.52 13.91; F123 4.75 4.07 13.97; F124 7.50 4.73 14.00; F129 3.99 6.80 13.85; O152 5.54 6.49 16.02; C153 6.18 7.25 16.74; C154 7.49 6.64 17.32; F155 8.02 7.33 18.34; F156 7.32 5.38 17.70; F157 8.43 6.63 16.33; C158 5.93 8.60 17.05; C159 4.97 9.41 16.43; C160 4.93 10.85 17.00; F161 6.16 11.40 17.08; F162 4.19 11.65 16.20; F163 4.39 10.89 18.22; O164 4.19 9.17 15.48; H165 6.55 9.07 17.80"}, "notes_on_the_results": {"doubts": ["Another proposed path, which might be lower, came to nothing in DFT. It reacted in another way first.", "The path was followed only to where the leaving halogen is still bonded to the surface, so a saddle may follow, and the rise may be larger.", "In the adsorbed complex, from which the rise with no saddle counts, the gas is bonded to Li58 and not to the reacting site. It binds there by 0.82 eV in r²SCAN+rVV10, so much of that value may be its release, and not the reaction's own barrier.", "This path leaves the surface 0.47 eV above its lowest form, so its reaction energy, and any rise to its products, overstate what the exchange has to cost."]}, "run_times": ["search for a molecule's low forms with the learned potential OrbMol-v2, 2 runs (2 to 15 atoms): 16 to 82 s each on 8 vCPUs (AMD EPYC).", "search for the step's paths with the learned potential PET-MAD and D3(BJ) (165 atoms): 8,898 s on 16 vCPUs (AMD EPYC).", "r²SCAN+rVV10 relaxation, with the learned potential PET-MAD choosing the steps, 10 runs (150 to 165 atoms): 31 to 833 s each on 16 vCPUs (AMD EPYC, Intel Xeon).", "r²SCAN+rVV10 single point, with a search for lower electronic states, 12 runs (150 to 165 atoms): 37 to 189 s each on 16 vCPUs (AMD EPYC, Intel Xeon).", "r²SCAN+rVV10 relaxation of a molecule in the DFT code, with the learned potential PET-MAD choosing the steps, 3 runs (2 to 15 atoms): 15 to 44 s each on 8 vCPUs (AMD EPYC, Intel Xeon).", "r²SCAN+rVV10 single point of a molecule in the DFT code, with a search for lower electronic states, 4 runs (2 to 15 atoms): 14 to 38 s each on 8 vCPUs (AMD EPYC, Intel Xeon).", "r²SCAN+rVV10 search for saddles and their ends in the DFT code, with the learned potential PET-MAD choosing the steps (165 atoms): 6,971 s on 16 vCPUs (AMD EPYC).", "rev-vdW-DF2 single point of a molecule in the DFT code, with a search for lower electronic states, 3 runs (2 to 15 atoms): 14 to 22 s each on 8 vCPUs (AMD EPYC).", "RPBE single point of a molecule in the DFT code, with a search for lower electronic states, 3 runs (2 to 15 atoms): 8 to 12 s each on 8 vCPUs (AMD EPYC).", "HSE06-D3(BJ) single point of a molecule in the DFT code, with a search for lower electronic states, 2 runs (15 atoms): 17 to 19 s each on one H200.", "ωB97M-V single point of a molecule in the DFT code, with a search for lower electronic states, 2 runs (15 atoms): 18 to 22 s each on one H200.", "HSE06-D3(BJ) single point of a molecule in the DFT code, with a search for lower electronic states, 2 runs (2 atoms): 13 to 19 s each on 8 vCPUs (AMD EPYC).", "ωB97M-V single point of a molecule in the DFT code, with a search for lower electronic states, 2 runs (2 atoms): 36 to 66 s each on 8 vCPUs (AMD EPYC).", "rev-vdW-DF2 single point, with a search for lower electronic states, 2 runs (150 to 163 atoms): 28 to 103 s each on 16 vCPUs (AMD EPYC, Intel Xeon).", "RPBE single point, with a search for lower electronic states, 2 runs (150 to 163 atoms): 17 to 41 s each on 16 vCPUs (AMD EPYC, Intel Xeon).", "HSE06-D3(BJ) single point, with a search for lower electronic states (150 atoms): 21 s on one H200.", "ωB97M-V single point, with a search for lower electronic states (150 atoms): 25 s on one H200.", "rev-vdW-DF2 single points on 2 structures in the DFT code, with a search for lower electronic states (165 atoms): 131 s on 16 vCPUs (AMD EPYC).", "RPBE single points on 2 structures in the DFT code, with a search for lower electronic states (165 atoms): 136 s on 16 vCPUs (Intel Xeon).", "HSE06-D3(BJ) single points on 2 structures in the DFT code, with a search for lower electronic states (165 atoms): 29 s on one H100.", "ωB97M-V single points on 2 structures in the DFT code, with a search for lower electronic states (165 atoms): 67 s on one H100.", "r²SCAN+rVV10 force constants by finite differences in the DFT code, 3 runs (150 to 165 atoms): 2,881 to 3,631 s each on 16 vCPUs (Intel Xeon).", "r²SCAN+rVV10 force constants by finite differences in the DFT code, 2 runs (2 to 15 atoms): 41 to 146 s each on 8 vCPUs (AMD EPYC).", "search for bound states with the learned potential PET-MAD and D3(BJ) (165 atoms): 421 s on 16 vCPUs (Intel Xeon).", "search for low forms with the learned potential PET-MAD and D3(BJ) (163 atoms): 2,232 s on 16 vCPUs (Intel Xeon).", "HSE06-D3(BJ) single point, with a search for lower electronic states (163 atoms): 386 s on 16 vCPUs (Intel Xeon).", "ωB97M-V single point, with a search for lower electronic states (163 atoms): 1,050 s on 16 vCPUs (Intel Xeon).", "r²SCAN+rVV10 relaxation of a molecule in the DFT code, with the learned potential OrbMol-v2 choosing the steps, 2 runs (2 to 15 atoms): 12 to 27 s each on 16 vCPUs (AMD EPYC).", "r²SCAN+rVV10 single point of a molecule in the DFT code, with a search for lower electronic states (15 atoms): 29 s on 16 vCPUs (AMD EPYC).", "rev-vdW-DF2 single point of a molecule in the DFT code, with a search for lower electronic states (15 atoms): 20 s on 16 vCPUs (AMD EPYC).", "RPBE single point of a molecule in the DFT code, with a search for lower electronic states (15 atoms): 13 s on 16 vCPUs (AMD EPYC)."]}